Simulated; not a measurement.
{"material": "amorphous Fe₆₄B₂₈W₈", "nominal_atomic_percent": {"B": 28.0, "Fe": 64.0, "W": 8.0}, "how_its_cells_were_made": "The learned potential PET-OMat-S 1.0 cooled 4 melts of about 100 atoms (starting temperature 3300 to 3600 K) at 92 to 99 K/ps, with its pressure corrected to DFT's, to 45% of their starting temperature, and then to 300 K in a few ps. VASP, in r²SCAN at one k-point, with collinear spin from a ferromagnetic start, then relaxed each glass's atoms and volume at 0 K. So fast a quench leaves more disorder than a real glass has, and the composition may really crystallise or unmix.", "cell": "Number 3 of 4. One cell's values scatter about the glass's.", "atoms_in_the_cell": {"B": 28, "Fe": 64, "W": 8}, "structure": {"method": "A learned potential's quench, relaxed in r²SCAN by VASP.", "cubic_cell_side_angstrom": 10.084, "positions_angstrom": {"B": [[8.83, 2.71, 1.01], [5.3, 6.96, 6.85], [9.99, 1.93, 8.45], [1.75, 4.28, 9.01], [9.9, 5.12, 2.77], [9.21, 7.03, 7.26], [0.96, 2.02, 5.63], [7.79, 10.04, 3.14], [6.43, 6.5, 8.21], [3.97, 2.82, 3.71], [4.37, 9.81, 4.11], [1.33, 0.36, 0.57], [5.08, 5.54, 1.06], [9.19, 8.11, 5.57], [7.09, 1.4, 5.91], [3.21, 6.69, 3.75], [7.85, 9.12, 9.27], [1.83, 1.51, 1.74], [7.41, 5.34, 4.86], [7.77, 7.58, 8.31], [5.03, 3.9, 8.21], [7.4, 3.19, 0.19], [5.89, 6.02, 4.39], [2.77, 9.85, 1.27], [4.4, 4.07, 6.55], [5.29, 1.24, 1.34], [2.53, 9.59, 6.88], [0.68, 7.91, 4.92]], "Fe": [[0.33, 3.25, 2.12], [0.56, 5.74, 8.08], [2.8, 3.36, 1.83], [2.68, 8.44, 5.08], [3.52, 1.45, 0.19], [3.68, 4.27, 9.97], [8.95, 4.92, 6.47], [4.01, 5.88, 5.53], [3.11, 6.28, 1.48], [9.58, 8.89, 3.46], [3.04, 5.16, 7.64], [9.51, 3.76, 9.23], [7.35, 7.18, 6.22], [1.32, 2.4, 9.89], [4.25, 4.94, 3.11], [6.19, 5.03, 6.78], [1.51, 1.12, 7.48], [8.35, 9.2, 1.25], [9.33, 6.2, 4.39], [5.64, 2.23, 9.43], [4.59, 6.38, 9.06], [5.55, 9.81, 5.95], [2.26, 9.41, 9.09], [9.77, 0.94, 1.79], [4.25, 0.35, 8.06], [8.48, 4.87, 0.97], [6.12, 10.0, 10.02], [6.78, 5.32, 2.51], [2.7, 3.6, 5.51], [5.36, 2.28, 6.65], [9.16, 6.9, 1.95], [0.01, 3.76, 4.72], [8.77, 9.15, 7.38], [8.27, 1.4, 9.5], [6.93, 0.56, 7.77], [3.28, 2.7, 7.97], [3.49, 7.8, 7.27], [5.13, 7.01, 2.5], [9.18, 1.41, 4.16], [0.89, 3.49, 7.22], [3.7, 1.06, 2.66], [5.85, 8.5, 8.18], [1.9, 4.82, 3.54], [7.38, 3.17, 7.89], [6.25, 4.72, 9.69], [1.73, 2.19, 3.72], [1.24, 7.11, 3.1], [0.99, 8.21, 7.26], [7.85, 9.71, 5.23], [10.07, 10.06, 9.24], [4.96, 7.87, 4.72], [7.66, 3.26, 5.4], [1.54, 9.92, 3.2], [0.55, 9.96, 5.56], [2.24, 6.88, 9.32], [4.15, 8.45, 0.23], [7.29, 1.46, 1.67], [8.01, 3.33, 3.0], [8.18, 5.56, 8.59], [5.42, 3.26, 1.81], [1.3, 8.33, 1.09], [5.53, 3.93, 4.68], [3.38, 8.51, 2.69], [9.13, 1.65, 6.63]], "W": [[5.76, 9.39, 2.36], [3.25, 1.06, 5.41], [9.6, 7.52, 9.58], [7.38, 7.68, 3.57], [1.44, 6.02, 5.8], [5.99, 1.49, 3.96], [0.98, 5.31, 0.79], [6.86, 7.24, 0.4]]}}, "density": {"method": "The volume that VASP's r²SCAN gave after the learned potential's quench.", "known_error": "Against 31 measured amorphous metals it was 3% high on average, and its root-mean-square error in a change was 9%.", "g_per_cm3": 8.66}}